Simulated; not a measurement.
{"formula": "VIr", "space_group": "Cmmm", "property": "shifts of the vibrations at Γ with pressure", "method": {"name": "harmonic modes at Γ, from force constants by displacements in r²SCAN, in cells with 2% less and more volume, with the shape and atoms relaxed, in the same magnetic order", "program": "The DFT code, with our own scripts for the modes and their slopes", "known_error": "In our only test on a metal, Sb, the slope was nearly twice the measured one, while in 14 insulators without moments, half of 62 measured slopes, all under 10 cm⁻¹ per GPa, were met within 0.4."}, "notes": ["A Grüneisen parameter is −d ln ν/d ln V, and a slope is that times the frequency over the bulk modulus, both at zero pressure and 0 K.", "In our tests, two codes' Grüneisen parameters differed by up to 0.15 for lines above 170 cm⁻¹, and mostly by up to 0.4 for those from 90 to 150, and none under 90 was compared. For a line near 90 cm⁻¹ that pressure softens fast, they were −5.9 and −4.4.", "The k-points can move a metal's low modes far: in our tests a denser mesh raised one by half in one metal, and made a large imaginary one real in another.", "The values leave out spin–orbit coupling."], "caution": "Some of these results are doubtful; see the notes after them.", "values": {"highest_mode_slope_cm-1_per_GPa": null, "highest_mode_gruneisen_parameter": null, "least_gruneisen_parameter_of_modes_from_50_cm-1": null, "modes": [{"frequency_cm-1": 121, "symmetry": "B3g", "allowed_in": "Raman", "gruneisen_parameter": 1.9, "slope_cm-1_per_GPa": 0.8, "kinetic_energy_and_motion": "Ir 100%"}, {"frequency_cm-1": 146, "symmetry": "Ag", "allowed_in": "Raman", "gruneisen_parameter": 2.5, "slope_cm-1_per_GPa": 1.3, "kinetic_energy_and_motion": "Ir 99%"}, {"frequency_cm-1": 147, "symmetry": "B1g", "allowed_in": "Raman", "gruneisen_parameter": 1.7, "slope_cm-1_per_GPa": 0.9, "kinetic_energy_and_motion": "Ir 92%"}, {"frequency_cm-1": 187, "symmetry": "B2g", "allowed_in": "Raman", "gruneisen_parameter": 2.73, "slope_cm-1_per_GPa": 1.9, "kinetic_energy_and_motion": "V 100%"}, {"frequency_cm-1": 203, "symmetry": "B1u", "allowed_in": "infrared", "gruneisen_parameter": 2.66, "slope_cm-1_per_GPa": 2.0, "kinetic_energy_and_motion": "V 79%, Ir 21%"}, {"frequency_cm-1": 204, "symmetry": "B3u", "allowed_in": "infrared", "gruneisen_parameter": 2.94, "slope_cm-1_per_GPa": 2.2, "kinetic_energy_and_motion": "V 79%, Ir 21%"}, {"frequency_cm-1": 236, "symmetry": "B2u", "allowed_in": "infrared", "gruneisen_parameter": 2.58, "slope_cm-1_per_GPa": 2.2, "kinetic_energy_and_motion": "V 79%, Ir 21%"}, {"frequency_cm-1": 287, "symmetry": "B1g", "allowed_in": "Raman", "gruneisen_parameter": 2.27, "slope_cm-1_per_GPa": 2.4, "kinetic_energy_and_motion": "V 92%"}, {"frequency_cm-1": 301, "symmetry": "Ag", "allowed_in": "Raman", "gruneisen_parameter": null, "slope_cm-1_per_GPa": null, "kinetic_energy_and_motion": "V 99%"}], "bulk_modulus_GPa": 276, "percent_change_of_axes_for_1_percent_of_volume": {"a": 0.31, "b": 0.36, "c": 0.33}}, "structure": {"cell": {"a": 5.745, "b": 6.731, "c": 2.811}, "sites": [["V", "4g", 0.2034, 0, 0], ["Ir", "4j", 0, 0.2832, 0.5]], "relaxed_in": "r²SCAN", "starting_structure": "a measured one from the Crystallography Open Database"}, "ground_state": {"method": "r²SCAN", "program": "dft", "energy_above_hull_meV_per_atom": 0, "magnetic_order": "antiferromagnetic", "kind_of_order_is_decided_in_this_method": false}, "notes_on_the_results": {"notes": ["The moments nearly vanish within this range of volume, which may be part of what moves the lines.", "The line at 301 cm⁻¹ moves too unevenly on the two sides to have a single slope. Squeezing and stretching give Grüneisen parameters of 10.48 and 1.26. Any other figure for such a line is the mean of the two sides', and counts as no value.", "If it's really a metal, free electrons largely hide the infrared lines.", "Its harmonic spectrum, by frozen waves, isn't settled, since shifts of the atoms by about 0.003 Å changed the energy or the moments by more than harmonic forces allow. So its stability isn't known, and the same may have spoilt the numbers here.", "The remaining notes are on the crystal's structure and ground state.", "The magnetic order is undecided, since the lowest states are too close to rank with confidence. DFT often gives a metal weak moments that the real one lacks, so this one's may not be real."]}, "run_times": {"this_property": ["r²SCAN relaxation in a fixed cell, 7 runs (4 atoms, 4,056 k-points, spin-polarised): from 31 s (1 step) to 74 s (4 steps) on 16 vCPUs, summing to 5.6 min.", "r²SCAN finite-difference Γ-point phonons with their ground state, 3 runs (4 atoms, 3,744 k-points): from 94 s to 12 min (spin-polarised) on 16 vCPUs (AMD EPYC), summing to 23 min.", "Together these used 7.7 vCPU-hours."]}}